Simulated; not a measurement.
{"formula": "CsLiPtBr6", "space_group": "P312", "property": "relaxed structure and formation energy", "method": {"name": "r²SCAN+rVV10", "program": "dft"}, "notes": ["A learned potential took the relaxation's first steps, and DFT finished it. No distortion of lower symmetry was looked for, except any that an order of spins or orbitals brings, so the crystal may be unstable against one.", "The values with spin–orbit coupling rest on a further run, with no atom moved. All the others leave it out.", "The hull is built from a list of measured and predicted phases of these elements, in the same method. Most of those were relaxed by a learned potential and then loosely by DFT, which in a few left the potential's cell as it was.", "In our tests the cohesive energies of 22 transition metals missed by 0.4 eV per atom on average, and a compound carries its elements' errors in proportion.", "The formation energy is relative to bcc Cs, bcc Li, fcc Pt and solid Br₂.", "Our list of phases has no other structure of this formula, so none was compared.", "In our tests on compounds of Rh, Ir, Pd, Pt or Au with oxygen or a halogen, the gap in r²SCAN+rVV10 was typically 30 to 50% narrower than HSE06's, which may itself be too wide.", "With spin–orbit coupling a gap in r²SCAN+rVV10 is usually too narrow, so it needn't be nearer the real one than the gap without."], "values": {"formation_energy_eV_per_atom": -1.021, "energy_above_hull_meV_per_atom": 90, "cohesive_energy_eV_per_atom": 2.96, "band_gap_eV": 1.98, "gap_is_direct": true, "least_direct_gap_eV": 1.98, "density_g_per_cm3": 4.35, "volume_Å3_per_atom": 34.57, "magnetic_order": "none", "formation_energy_with_spin_orbit_eV_per_atom": -1.019, "band_gap_with_spin_orbit_eV": 1.84, "least_direct_gap_with_spin_orbit_eV": 1.84, "dimensions_of_bonding": 3, "is_polar": false, "nearest_neighbours_Å": {"Pt–Br": 2.48, "Li–Br": 2.67, "Cs–Br": 3.55}, "neighbours": {"Cs": "6 Br at 3.55 Å", "Li": "6 Br at 2.67 Å [LiBr₆ octahedron, angles 80 to 94°]", "Pt": "6 Br at 2.48 Å [PtBr₆ octahedron]", "Br": "1 Pt at 2.48 Å, 1 Li at 2.67 Å and 1 Cs at 3.55 Å"}, "shortest_distances_of_other_pairs_Å": {"Li–Pt": 3.84}, "lowest_mixture_of_other_formulas": [{"formula": "Cs2PtBr6", "space_group": "Fm-3m", "share_of_atoms": 0.5, "formation_energy_eV_per_atom": -1.235, "structure_is_from": "the Materials Project"}, {"formula": "Li2PtBr6", "space_group": "P-31m", "share_of_atoms": 0.5, "formation_energy_eV_per_atom": -0.987, "structure_is_by_analogy": true}], "energy_above_that_mixture_meV_per_atom": 90}, "structure": {"cell": {"a": 6.644, "c": 8.14}, "sites": [["Cs", "1a", 0, 0, 0], ["Li", "1d", "1/3", "2/3", 0.5], ["Pt", "1f", "2/3", "1/3", 0.5], ["Br", "6l", 0.37, 0.0215, 0.6768]], "relaxed_in": "r²SCAN+rVV10", "before_relaxation": {"source": "a calculated one from the Alexandria database", "space_group": "P312", "cell": {"a": 6.85, "c": 8.201}, "sites": [["Cs", "1a", 0, 0, 0], ["Li", "1d", "1/3", "2/3", 0.5], ["Pt", "1f", "2/3", "1/3", 0.5], ["Br", "6l", 0.3783, 0.0245, 0.6768]]}}, "notes_on_the_results": {"notes": ["Through its 6 Br, Li shares edges with 3 Pt. Through its 6 Br, Pt shares edges with 3 Li. That count leaves out Cs.", "No moments survive from a start with parallel spins.", "The band gap is direct, at a point near k = (0.67, −0.33, 0.07). The conduction bands are as low at a point near k = (0.39, −0.18, 0.38), to within 0.01 eV. Here k is in the reciprocal axes of the conventional cell."], "on_the_method": {"known_error": "On compounds with a large volume per atom in our tests, it missed measured formation enthalpies by 0.06 eV per atom and volumes by 1.7% on average. Its competing phases and elements may have used any of our builds. Put on one zero, their energies agreed within 0.13 meV per atom in nine of ten, but about one magnetic run in fifty ended in another state."}}, "run_times": {"relaxation_and_ground_state": ["The learned potential PET-MAD, first guess at the structure, which DFT may not use (9 atoms): 10 s on 4 vCPUs (Intel Xeon).", "r²SCAN+rVV10 single point, 3 runs (9 atoms): from 9 s (3×3×3 k-mesh) to 26 s (150 k-points) on 4 vCPUs (Intel Xeon), summing to 50 s.", "r²SCAN+rVV10 relaxation (9 atoms, 48 k-points, 5 steps): 10 s on 4 vCPUs (Intel Xeon).", "r²SCAN+rVV10 single point with band energies, 3 runs (9 atoms, 48 k-points): from 5 s (bands at 51 k-points) to 12 s (bands at 52 k-points) on 16 vCPUs, summing to 27 s.", "r²SCAN+rVV10+SOC single point with band energies, 2 runs (9 atoms, 3×3×3 k-mesh): 17 s (with a search for the band edges over many further k-points) and 19 s (bands at 9 k-points) on 16 vCPUs (Intel Xeon).", "Together these used 21 vCPU-minutes."]}}